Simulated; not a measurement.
{"step": "Ti(CH3)2* → Ti(CH2)(CH3)* + H*", "face": "Ti₅Si₃(0001)", "about": "Part of a network of reactions for the thermal atomic layer deposition of Ti5Si3 on itself. The slab was cut from the crystal at rev-vdW-DF2's lattice (a = 7.444, c = 5.105 Å), and is 7.7 Å thick, with its lowest 53% of atoms held and Si and Ti outermost. In rev-vdW-DF2 it had the lowest surface energy of 13 endings of 3 low-index faces that aren't polar, each in its smallest cell, at chemical potentials midway between those of the film's equilibria with its two neighbouring solids. It's a magnet in rev-vdW-DF2, with up to 0.3 μB on an atom, and the learned potentials that proposed its structures take no spin. In rev-vdW-DF2's tests of this slab with Cl, CO and an adatom, a finer k-mesh than the energies' moved an energy of adsorption by up to 0.005 eV (0.2%), and more held layers by 0.08 eV (3.8%), where the percentages are of those energies' mean size. The moments lie in the slab's held underside, and the calculated crystal has none. They vary by a few μB a cell with the method and the k-mesh, at little cost in energy. r²SCAN+rVV10 would make the clean slab a stronger magnet, and 10 meV an atom lower than without spin, but that state isn't used.", "method": "Plane-wave PAW DFT in our DFT code. rev-vdW-DF2 made the structures and vibrations, from starts that learned potentials proposed, and r²SCAN+rVV10, optB88-vdW and RPBE are single points on those structures. optB88-vdW is close kin to rev-vdW-DF2, so their agreement shows little, and RPBE has no dispersion, so it binds large fragments too weakly. A star marks what is adsorbed. Each fragment is alone in its cell on a clean face, where a film that grows is crowded and rough. Energies are electronic, with no zero-point energy unless they say so. The slab is Ti54Si36, with its lowest 48 atoms held, in a cell of 1.44 nm² by 25 Å, with a dipole correction. Its k-mesh is 2×2 shifted for structures and 3×3 shifted for energies, which are extrapolated from a Gaussian smearing of 0.2 eV. Each energy had a search for lower electronic states. rev-vdW-DF2's also tested for a magnet, and the other methods have spin only where it found one. Wavenumbers are with the slab held still, so by the reduced mass the stretch of a bond to one of its atoms is too low, by up to about half where that atom is much the lighter. Reactants and products are each at their lowest found, and apart, from runs that aren't among those timed here. Atoms count as bonded within 1.22 times the sum of their covalent radii plus 0.1 Å, and hollows of different stacking aren't told apart.", "search": "The learned potential PET-MAD began 18 scans and 40 guesses with the bonds half made, and refined the lowest, which it also tried at 24 other places. Another learned potential climbed from 32 copies of the lowest tops. DFT tried 3 of the lowest paths, and a lower one may exist. Moves between sites and conformers are taken to be faster than the step. One calculator jumped between all these structures, which is the likely cause of any warning on its trajectory's energy.", "known_errors": ["Against 15 barriers of small molecules on Ru, Rh, Ir and NiAl, derived from measurements (three are those of functionals that match molecular beams, one of them RPBE), the mean absolute error was 0.41 eV (46% of the mean size) in rev-vdW-DF2, 0.50 (55%) in r²SCAN+rVV10, 0.35 (39%) in optB88-vdW and 0.16 (18%) in RPBE. On average rev-vdW-DF2 put the 7 from the gas 0.56 eV (77%) too low, the 5 splittings on the surface 0.29 eV (31%) too low and the 3 recombinations 0.28 eV (22%) too high. In rev-vdW-DF2, 29 differences between them of over 0.2 eV (0.87 on average) were 58% off, and 86% had the right sign. So rev-vdW-DF2 missed our pass mark (0.2 eV and 25%, with differences under 50% off and 85% right in sign). RPBE met it. Trends between faces are barely tested. No measured case had a halogen, a precursor or a large ligand, or was on Mo or a silicide.", "In all 26 whole reactions that were checked against tabulated enthalpies (of metal halides, carbonyls and RuO₄), all four methods put the way from the gaseous precursor to the film too far uphill, by a mean 1.6 to 1.9 eV a molecule (47% to 57% of the mean size). Their spread doesn't show this error, and how it's shared among the steps is unknown.", "A random 162 steps were searched again on PET-MAD alone, about three times as hard and from another seed. In rev-vdW-DF2 its top was over 0.1 eV lower (about 14% of a typical barrier) in 24, and that much higher in 11. Only 10 of the lower ones were converged saddles that lead to the products, and those were at most 0.5 eV lower.", "As a test of the program alone, VASP made r²SCAN+rVV10 single points on the same structures for 1099 steps of smaller fragments without spin. Its barriers differed from our DFT code's by a mean 0.004 eV (0.6% of their mean size), and by at most 0.03."], "outcome": "The top is a saddle that was converged on DFT's forces, with a negative curvature along its mode. DFT relaxations from its two sides gave the structures before and after it. Those could stop at 0.05 eV/Å, so either may be a shelf and no true minimum.", "top_above_the_reactants_eV": {"rev-vdW-DF2": 0.7, "r²SCAN+rVV10": 0.73, "optB88-vdW": 0.74, "RPBE": 0.81, "range": "0.11 eV, 15% of their mean size (0.04 eV without RPBE)"}, "reaction_energy_eV": {"rev-vdW-DF2": -0.92, "r²SCAN+rVV10": -0.94, "optB88-vdW": -0.85, "RPBE": -0.68, "range": "0.26 eV, 31% of their mean size (0.09 eV without RPBE)", "signs": "agree"}, "rates": {"about": "By transition-state theory, at kT/h over the highest in free energy of the top and the two sides, with no tunnelling, diffusion or count of equivalent paths. Where two fragments meet, a constant is per site, and is to be multiplied by both coverages. The adsorbate's atoms vibrate harmonically on a rigid slab, with imaginary modes and those under 50 cm⁻¹ raised to that, which understates the entropy of what is loosely bound.", "°C": [200, 300, 400], "forward": {"rev-vdW-DF2_zero_point_change_to_the_top_eV": -0.16, "rev-vdW-DF2_prefactor_over_the_top_at_300_°C_per_s": "5.5e+12", "log10_rate_constant_per_s": {"rev-vdW-DF2": [7.0, 8.0, 8.8], "r²SCAN+rVV10": [6.6, 7.7, 8.5], "optB88-vdW": [6.6, 7.7, 8.5], "RPBE": [5.8, 7.1, 8.0], "range": [1.2, 0.9, 0.8], "range_without_RPBE": [0.4, 0.3, 0.3]}}, "backward": {"rev-vdW-DF2_zero_point_change_to_the_top_eV": -0.05, "rev-vdW-DF2_prefactor_over_the_top_at_300_°C_per_s": "2.3e+13", "log10_rate_constant_per_s": {"rev-vdW-DF2": [-3.4, -0.4, 1.7], "r²SCAN+rVV10": [-4.0, -0.9, 1.3], "optB88-vdW": [-3.0, -0.1, 2.0], "RPBE": [-2.0, 0.7, 2.7], "range": [2.0, 1.6, 1.4], "range_without_RPBE": [1.0, 0.8, 0.7]}}}, "in_rev-vdW-DF2": {"apart": {"Ti(CH3)2*": "Ti to 3 Si and 3 Ti; C to 1 Ti (×2)", "Ti(CH2)(CH3)*": "Ti to 3 Si and 4 Ti; C to 1 Si and 1 Ti; H to 1 Ti; C to 1 Ti", "H*": "H to 3 Ti"}, "along_the_path": {"before": {"eV_against_the_top_on_the_structures_mesh": -0.71, "parting_C6–H8_Å": 1.12, "bonded": "Ti to 3 Si and 3 Ti; C to 1 Ti (×2)"}, "top": {"eV_against_the_top_on_the_structures_mesh": 0.0, "parting_C6–H8_Å": 1.58, "bonded": "Ti to 3 Si and 3 Ti; C to 1 Ti (×2); H to 1 Ti"}, "after": {"eV_against_the_top_on_the_structures_mesh": -1.34, "parting_C6–H8_Å": 3.4, "bonded": "Ti to 3 Si and 4 Ti; C to 1 Ti; C to 1 Si and 1 Ti; H to 3 Ti"}}, "at_the_top": {"bonds_to_the_slab_Å": {"Ti1–Si(s)": [2.54, 2.78, 2.83], "Ti1–Ti(s)": [2.62, 2.94, 2.95], "C2–Ti(s)": [2.37], "C6–Ti(s)": [2.06], "H8–Ti(s)": [1.84]}, "own_bonds_Å": {"Ti1–C2": 2.19, "C2–H3": 1.11, "C2–H4": 1.12, "C2–H5": 1.11, "Ti1–C6": 2.22, "C6–H7": 1.11, "C6–H9": 1.1}, "bader_charge_e": -0.28, "bader_charges_e": {"Ti1": 1.27, "C2": -0.56, "H3": 0.0, "H4": -0.0, "H5": -0.01, "C6": -0.7, "H7": 0.03, "H8": -0.32, "H9": 0.02}, "work_function_eV": {"clean": 4.54, "with_it": 4.1}, "d_band_centre_of_the_bonded_atoms_when_clean_eV": 1.04, "moment_of_the_cell_μB": {"clean": 2.07, "with_it": 3.15}, "largest_move_of_a_slab_atom_Å": 0.3, "wavenumbers_cm-1": "1166i 120 131 141 179 184 211 246 263 337 367 472 499 524 556 745 833 1171 1273 1331 1370 1485 2797 2845 2868 2928 2970", "structure_Å": "Ti1 0.00 0.00 1.32; C2 -0.56 -1.88 2.30; H3 0.39 -2.04 2.85; H4 -1.03 -2.89 2.24; H5 -1.26 -1.31 2.95; C6 2.02 0.64 1.98; H7 2.31 1.66 2.33; H8 3.36 0.17 1.28; H9 2.09 -0.06 2.83; Ti(s) -0.31 0.24 -1.27; Ti(s) 2.40 1.08 0.00; Ti(s) -0.77 -2.54 0.04; Si(s) -2.43 -0.60 0.00; Si(s) 0.02 2.47 0.04; Si(s) 1.48 -1.30 -0.29"}}, "doubts": ["Some of these results are doubtful; see the notes after them."], "notes_on_the_results": {"doubts": ["Ti(CH3)2* has no spin in r²SCAN+rVV10, which would make the slab a stronger magnet. Its energy includes rev-vdW-DF2's change with spin less the clean slab's, of -0.03 eV.", "Ti(CH3)2* had the program's warning on its electronic state: unconfirmed state.", "Ti(CH2)(CH3)* has no spin in r²SCAN+rVV10, which would make the slab a stronger magnet. Its energy includes rev-vdW-DF2's change with spin less the clean slab's, of -0.02 eV.", "Ti(CH2)(CH3)* had the program's warning on its electronic state: changed order, unconfirmed state.", "H* has no spin in r²SCAN+rVV10, which would make the slab a stronger magnet. Its energy includes rev-vdW-DF2's change with spin less the clean slab's, of -0.03 eV.", "H* had the program's warning on its electronic state: changed order, unconfirmed state.", "The top has no spin in r²SCAN+rVV10, which would make the slab a stronger magnet. Its energy includes rev-vdW-DF2's change with spin less the clean slab's, of -0.03 eV.", "The top had the program's warning on its electronic state: unconfirmed state."]}, "run_times": ["a search for a fragment's poses with the learned potential PET-MAD (99 atoms): 593 s on 16 vCPUs (Intel Xeon).", "a search for a step's saddles with the learned potential PET-MAD (99 atoms): 1,321 s on 16 vCPUs (Intel Xeon).", "rev-vdW-DF2 search for a saddle and its ends in our DFT code, with the learned potential PET-MAD choosing the steps, 2 runs (99 atoms): 1,801 to 3,077 s each on 16 vCPUs (AMD EPYC).", "rev-vdW-DF2 relaxation of a slab in our DFT code (90 atoms): 360 s on 16 vCPUs (AMD EPYC).", "rev-vdW-DF2 single point on a slab in our DFT code, with a search for lower electronic states, 5 runs (90 to 99 atoms): 38 to 9,352 s each on 16 vCPUs (AMD EPYC, Intel Xeon).", "r²SCAN+rVV10 single point on a slab in our DFT code, with a search for lower electronic states, 2 runs (90 to 99 atoms): 262 to 334 s each on 16 vCPUs (Intel Xeon).", "optB88-vdW single point on a slab in our DFT code, with a search for lower electronic states, 2 runs (90 to 99 atoms): 889 to 946 s each on 16 vCPUs (AMD EPYC).", "RPBE single point on a slab in our DFT code, with a search for lower electronic states, 2 runs (90 to 99 atoms): 1,175 to 1,233 s each on 16 vCPUs (AMD EPYC).", "searches for saddles and their ends with a learned potential, and not DFT (99 atoms): 24 s on one shared H100.", "rev-vdW-DF2 force constants of an adsorbate by finite differences in our DFT code, 2 runs (99 atoms): 1,250 to 3,230 s each on 16 vCPUs (AMD EPYC, Intel Xeon)."]}